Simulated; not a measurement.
{"formula": "Dy2S3", "space_group": "Pnma", "property": "relaxed structure and ground state", "method": {"name": "PBEsol", "program": "VASP 6.6.1", "in_general": "The crystal is relaxed with density functional theory in VASP, a plane-wave PAW code, using PBEsol, a GGA functional, with spin. DFT starts from a learned potential's guess (PET-MAD or PET-OMat) where that lies near the starting structure, and from the starting structure too where the guess goes far. A few collinear magnetic orders are tried wherever a moment survives, and the relaxation keeps the starting symmetry unless such an order lowers it. All this is at 0 K, for perfectly ordered crystals, without zero-point energy, spin–orbit coupling, a Hubbard U or long-range dispersion forces. VASP gives the energies, forces and stresses, and our own optimiser moves the atoms and the cell, with the stress corrected for the finite cutoff.", "caveats": ["Holding 4f in the core can leave false steps in formation energy against La and Lu, which keep it in the valence. We haven't measured them in PBEsol. A frozen 4f shell overstates the lanthanides' contraction. In our r²SCAN tests against measured cells, insulators' volumes were typically 2% too large with Pr or Nd and 1 to 2% too small with Dy to Tm, against 0.5% too large with Y, La or Lu.", "Our PAW files hold the 4f electrons of Dy in the core, as those of a trivalent ion, so its 4f moments and levels are left out unless a method treats that shell by name."]}, "notes": ["Dy is calculated as trivalent, with its 4f electrons held in the core, so their moment and levels are left out.", "Holding 4f in the core can leave false steps in formation energy against La and Lu, which keep it in the valence. We haven't measured them in PBEsol. A frozen 4f shell overstates the lanthanides' contraction. In our r²SCAN tests against measured cells, insulators' volumes were typically 2% too large with Pr or Nd and 1 to 2% too small with Dy to Tm, against 0.5% too large with Y, La or Lu."], "values": {"volume_Å3_per_atom": 20.63, "density_g_per_cm3": 6.78, "formation_energy_eV_per_atom": -2.152, "band_gap_eV": 0.52, "least_direct_gap_eV": 0.52, "magnetic_order_without_4f_moments": "none"}, "structure": {"cell": {"a": 7.184, "b": 3.839, "c": 14.961}, "sites": [["Dy", "4c", 0.1406, 0.25, 0.2044], ["Dy", "4c", 0.2665, 0.25, 0.9572], ["S", "4c", 0.0068, 0.25, 0.3911], ["S", "4c", 0.1489, 0.25, 0.7816], ["S", "4c", 0.3765, 0.25, 0.5674]], "relaxed_in": "PBEsol", "starting_structure": "a measured one from the Crystallography Open Database", "before_relaxation": {"space_group": "Pnma", "cell": {"a": 7.284, "b": 3.881, "c": 15.143}, "sites": [["Dy", "4c", 0.1406, 0.25, 0.2043], ["Dy", "4c", 0.2669, 0.25, 0.9571], ["S", "4c", 0.0093, 0.25, 0.3921], ["S", "4c", 0.1499, 0.25, 0.7816], ["S", "4c", 0.3754, 0.25, 0.567]]}}, "measured": ["Measured at an unlisted temperature: a = 7.284 Å, b = 3.881 Å and c = 15.143 Å (Meetsma et al., Acta Crystallographica C, 1991; COD 2000171). The relaxed volume is 3.6% smaller. In the measured cell, the relaxed fractional coordinates put every atom within 0.03 Å of its measured place."], "notes_on_the_results": {"notes": ["Relaxed Dy₂S₃: space group Pnma, 20 atoms in the primitive cell, 20.63 Å³ per atom, 6.78 g/cm³", "Neighbours: Dy1 has 8 S at 2.70 to 2.99 Å. Dy2 has 7 S at 2.70 to 2.85 Å. S1 has 5 Dy at 2.70 to 2.99 Å. S2 has 5 Dy (2 at 2.70, 1 at 2.76 and 2 at 2.84 Å). S3 has 5 Dy (2 at 2.73, 2 at 2.81 and 1 at 2.83 Å). The shortest Dy–Dy distance is 3.81 Å.", "Formation energy: −2.152 eV per atom, from hcp Dy (space group P6_3/mmc) and orthorhombic S₈ (space group Fddd).", "Magnetism: no moments survive from a start with parallel spins. Dy's 4f moment is left out, since its 4f electrons are held in the core.", "Band gap (PBEsol): 0.52 eV, direct, at Γ. The valence bands are as high at a point near k = (0.42, 0, 0), to within 0.01 eV. Here k is in the reciprocal axes of the conventional cell."]}, "run_times": {"this_calculation": ["The learned potential PET-OMat, first guess at the structure, which DFT may not use (20 atoms): 9 s on 4 vCPUs (Intel Xeon).", "VASP, PBEsol single point, 3 runs (20 atoms): from 47 s (12 k-points, spin-polarised, light settings) to 95 s (64 k-points) on 32 vCPUs, summing to 3.2 min.", "The learned potential PET-OMat, finite-difference Hessian to precondition DFT's relaxation (20 atoms): 13 s on 4 vCPUs (AMD EPYC).", "VASP, PBEsol relaxation (20 atoms, 24 k-points, 3 steps): 83 s on 32 vCPUs (AMD EPYC).", "VASP, PBEsol single point with band energies (20 atoms, 60 k-points, bands at 101 k-points): 2.6 min on 32 vCPUs (Intel Xeon).", "Together these used 3.9 vCPU-hours."]}}